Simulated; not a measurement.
{"formula": "Y6GaAs2Se3", "space_group": "C2/m", "property": "plasma frequency and Fermi velocity", "method": {"name": "r²SCAN", "program": "The DFT code and BoltzTraP2 26.3.1", "known_error": "In our tests on 28 metals, its plasma frequencies missed the measured ones by 13% in the median and were mostly too high, most of all in the magnets Fe and FeSn, at 1.7 and 2.6 times the measured."}, "notes": ["BoltzTraP2 interpolated the bands from 557 irreducible k-points. The sums over the Fermi surface are at 300 K, without spin–orbit coupling. The plasma frequency is Drude's, unscreened. All electrons are taken to have one mean free path λ, which isn't calculated. Correlations that make electrons heavier are left out."], "structure": {"cell": {"a": 18.013, "b": 4.067, "c": 8.312, "beta": 103.58}, "sites": [["Y", "4i", 0.1621, 0, 0.088], ["Y", "4i", 0.1697, 0, 0.576], ["Y", "4i", 0.4984, 0, 0.7554], ["Ga", "2a", 0, 0, 0], ["As", "4i", 0.3326, 0, 0.6648], ["Se", "2c", 0, 0, 0.5], ["Se", "4i", 0.3309, 0, 0.1682]], "relaxed_in": "r²SCAN", "starting_structure": "a calculated one from the Alexandria database"}, "values": {"plasma_frequency_eV": 3.03, "rms_fermi_velocity_1e5_m_per_s": 5.71, "resistivity_times_mean_free_path_1e-16_ohm_m2": 32.6, "lowest_plasma_frequency_eV": 2.77, "highest_plasma_frequency_eV": 3.18, "resistivity_times_mean_free_path_along_best_axis_1e-16_ohm_m2": 29.0, "resistivity_times_mean_free_path_along_worst_axis_1e-16_ohm_m2": 39.3}, "ground_state": {"method": "r²SCAN", "program": "dft", "energy_above_hull_meV_per_atom": 16, "magnetic_order": "none"}, "notes_on_the_results": {"notes": ["The plasma frequency is 3.18 eV along b, 3.12 at 22° from [101] and 2.77 at 19° from [10−1], with a root mean square of 3.03. On their own k-mesh, these sums have 0.27 states per eV and atom at the Fermi level.", "The resistivity times λ is 29.0 × 10⁻¹⁶ Ω m² along b, 31.3 at 23° from the normal to the ab plane and 39.3 along [10−1], with a harmonic mean of 32.6."]}, "run_times": {"this_property": ["r²SCAN single point with band energies, 5 runs (12 atoms, 160 k-points): from 14 s (bands at 85 k-points) to 34 s (bands at 320 k-points) on 16 vCPUs (AMD EPYC), summing to 2.2 min.", "BoltzTraP2, band interpolation and Boltzmann transport, 3 runs (12 atoms, 4 bands): from 3 s (85 irreducible k-points) to 4 s (205 irreducible k-points) on 4 vCPUs (Intel Xeon), summing to 10 s.", "Together these used 36 vCPU-minutes."]}}